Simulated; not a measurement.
{"formula": "KTi2H2F11", "space_group": "P-1", "property": "Bader charges", "method": {"name": "r²SCAN, with Bader's analysis of the density", "program": "our DFT code", "known_error": "In our tests on over 100 crystals, our DFT code's and VASP's mean charges of an element differed by 0.01 e in the median, and by about 0.3 e at most, in perchlorates, where our DFT code's match a calculation with all the electrons."}, "notes": ["Sites are numbered by element in the order of the structure's list, and are given only where an element's atoms differ by 0.05 e or more.", "A Bader charge is not an oxidation state: in a salt it's usually smaller, and in an alloy it also counts how the atoms share the space.", "Our own script averages the atoms' charges, and gives any maximum of the density on a bond between two like atoms of a non-metal or metalloid to those atoms.", "The remaining notes are on the crystal's structure and ground state.", "The gap of a halide in r²SCAN is typically 25 to 35% too narrow, by our tests."], "values": {"mean_charges_e": {"K": 0.93, "Ti": 2.54, "H": 0.75, "F": -0.68}, "charges_of_unlike_sites_e": {"F1": -0.64, "F2": -0.62, "F3": -0.77, "F4": -0.77, "F5": -0.63, "F6": -0.66, "F7": -0.62, "F8": -0.66, "F9": -0.72, "F10": -0.63, "F11": -0.62, "F12": -0.71, "F13": -0.71, "F14": -0.71, "F15": -0.62, "F16": -0.77, "F17": -0.65, "F18": -0.71, "F19": -0.72, "F20": -0.65, "F21": -0.67, "F22": -0.77}, "mean_basin_volumes_Å3": {"K": 19.4, "Ti": 6.6, "H": 1.1, "F": 16.3}}, "structure": {"cell": {"a": 10.143, "b": 10.292, "c": 10.597, "alpha": 79.69, "beta": 65.08, "gamma": 61.03}, "sites": [["K", "2i", 0.1777, 0.086, 0.453], ["K", "2i", 0.2615, 0.1598, 0.793], ["Ti", "2i", 0.1945, 0.5932, 0.8903], ["Ti", "2i", 0.1979, 0.8519, 0.1215], ["Ti", "2i", 0.3485, 0.2508, 0.1156], ["Ti", "2i", 0.3581, 0.5034, 0.3431], ["H", "2i", 0.138, 0.3984, 0.5597], ["H", "2i", 0.126, 0.8171, 0.6441], ["H", "2i", 0.4302, 0.8507, 0.6018], ["H", "2i", 0.4416, 0.7366, 0.3833], ["F", "2i", -0.0095, 0.8955, 0.2321], ["F", "2i", 0.017, 0.3461, 0.0076], ["F", "2i", 0.1018, 0.8627, 0.5649], ["F", "2i", 0.1415, 0.306, 0.5963], ["F", "2i", 0.1489, 0.2844, 0.2394], ["F", "2i", 0.1584, 0.5351, 0.4763], ["F", "2i", 0.1638, 0.9837, 0.991], ["F", "2i", 0.1705, 0.7471, 0.7723], ["F", "2i", 0.1999, 0.7065, 0.0192], ["F", "2i", 0.2223, 0.9563, 0.2193], ["F", "2i", 0.2266, 0.4657, 0.7745], ["F", "2i", 0.2556, 0.4298, 0.0142], ["F", "2i", 0.2623, 0.6793, 0.2487], ["F", "2i", 0.3345, 0.4027, 0.2228], ["F", "2i", 0.3663, 0.1397, 0.9939], ["F", "2i", 0.3622, 0.9548, 0.6086], ["F", "2i", 0.3965, 0.6056, 0.4343], ["F", "2i", 0.4344, 0.5312, 0.8083], ["F", "2i", 0.4371, 0.7554, 0.0093], ["F", "2i", 0.4486, 0.109, 0.2164], ["F", "2i", 0.4604, 0.3233, 0.4109], ["F", "2i", 0.4599, 0.821, 0.3512]], "relaxed_in": "r²SCAN", "starting_structure": "a calculated one from the Materials Project"}, "ground_state": {"method": "r²SCAN", "program": "our DFT code", "energy_above_hull_meV_per_atom": 0, "magnetic_order": "none"}, "notes_on_the_results": {"notes": ["The basins leave out 3% of the cell, where the density is under 0.001 electrons per bohr³."]}, "run_times": {"this_property": ["Our DFT code, r²SCAN single point with Bader charges (64 atoms, 4×4×4 k-mesh): 89 s on 16 vCPUs (AMD EPYC)."]}}